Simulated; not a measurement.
{"formula": "AgCuAl2Se4", "space_group": "I-42m", "property": "point defect", "of": {"defect": "Gd on Ag's site"}, "method": {"name": "HSE06 supercell at one k-point, with the atoms held where r²SCAN left them after a search in PBEsol, and corrected for its size, with the 4f electrons of Gd held in the core, as many as Gd³⁺ has", "program": "VASP 6.6.1, with our DFT code for the band gap and the permittivities, and pydefect 0.10.1 for the correction", "known_error": "This sort of defect wasn't checked systematically, but donors' levels deeper than 0.1 eV were 0.3 eV from measured ones on average, and anion vacancies' 0.5 eV; any level at which the 4f shell of Gd gains or loses an electron is missing, and so is any charge that needs one."}, "notes": ["Charges from +2 to −2 were calculated, in a supercell of 48 atoms whose images lie 10.6 Å apart. There, at one mean-value k-point, away from Γ, VASP relaxed 20 defect structures with PBEsol, and then, with r²SCAN, the best at each charge that the defect held. A relaxation stops, often at its first step in the second functional, once it is predicted to gain under 4 meV more in the first or 8 meV in the second, and that gain is counted. One that runs out of steps may have up to 50 meV left. The size correction (after Kumagai and Oba) uses a static permittivity of 8.3 to 8.9 by axis.", "The 4f electrons of Gd are held in the core, so any band edge, level or trapping that they would bring is left out.", "Only the nearest neighbours are listed, so longer bonds may be left out.", "The remaining notes are on the crystal's structure and ground state.", "r²SCAN puts Cu's and Ag's filled d levels too high, so such a compound's gap is typically 0.6 to 1.1 eV too narrow, and can close."], "values": {"host_band_gap_eV": 1.75, "stable_charges": [2, 0], "transition_levels": [{"charges": "+2/0", "above_valence_band_eV": 1.32, "below_conduction_band_eV": 0.42}]}, "structure": {"cell": {"a": 5.595, "c": 11.775}, "sites": [["Ag", "2a", 0, 0, 0], ["Cu", "2b", 0, 0, 0.5], ["Al", "4d", 0, 0.5, 0.25], ["Se", "8i", 0.2346, 0.2346, 0.368]], "relaxed_in": "r²SCAN", "starting_structure": "a calculated one from the Alexandria database"}, "ground_state": {"method": "r²SCAN", "program": "our DFT code", "energy_above_hull_meV_per_atom": 34, "magnetic_order": "none"}, "notes_on_the_results": {"notes": ["VASP then ran HSE06 on three of the defect's structures and on the perfect cell, with the atoms held. Those are the states that were stable in r²SCAN or might become so, and the hybrid hasn't tested any other charge. The valence-band top is the perfect cell's highest level, moved by r²SCAN's step from its k-point to the true top, and the gap of 1.7 eV is HSE06's by our DFT code.", "As the Fermi level rises through the gap, the defect's charge goes from +2 to 0. (+2/0) lies 1.32 eV above the valence-band top and 0.42 eV below the conduction-band bottom. It takes more than one electron at once (negative U), and there the charge +1 lies 0.26 eV higher. No negative state was found to be stable in the gap.", "Counting from the valence-band top, the study from r²SCAN's energies, in the same gap, has (+2/0) at 1.25 eV.", "At a charge of +2, it has 4 Se at 2.74 Å, where Ag had 4 Se at 2.61 Å. At a charge of 0, it has 4 Se at 2.73 to 2.86 Å and 1 Cu at 2.78 Å, where Ag had 4 Se at 2.61 Å, and lies 0.3 Å off the site, and one Cu atom has moved 1.6 Å towards the defect's site."]}, "run_times": {"this_property": ["Our DFT code, r²SCAN single point (8 atoms, 75 k-points): 11 s on 4 vCPUs (Intel Xeon Platinum 8488C).", "Our DFT code, HSE06 single point (8 atoms, 75 k-points): 35 s on 16 vCPUs (Intel Xeon).", "Our DFT code, r²SCAN single point with band energies (8 atoms, 147 k-points, bands at 4 k-points): 12 s on 4 vCPUs (Intel Xeon).", "Our DFT code, r²SCAN DFPT Γ-point phonons, permittivity and Born charges with their ground state (8 atoms, 147 k-points, 8×8×8 k-mesh for the density and further k-points of its own for the field's response): 3.2 min on 4 vCPUs (Intel Xeon 6975P-C).", "pydefect, finite-size charge corrections, 23 runs: 2 to 3 s each on 4 vCPUs (Intel Xeon), summing to 54 s.", "Its runs, timed or not, include those on the perfect crystal, and the semilocal search for the defect's structures."]}}